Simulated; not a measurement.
{"formula": "TlTaSe3", "space_group": "Pnma", "property": "effective masses", "method": {"name": "r²SCAN+rVV10 without spin–orbit coupling or phonons, as the bare bands' conductivity masses, averaged over each edge's carriers at 300 K", "program": "The DFT code and BoltzTraP2 26.3.1"}, "notes": ["A carrier's mass is the harmonic mean over directions.", "The distance to the next band is the least at one k-point, among the states within 0.1 eV of the edge.", "Coordinates of k are in the reciprocal axes of the conventional cell."], "caution": "Some of these results are doubtful; see the notes after them.", "values": {"electron_mass_mₑ": 0.61, "electron_masses_by_direction_mₑ": {"along b": 0.25, "along a": 1.8, "along c": 2.2}, "electron_density_of_states_mass_mₑ": 1.4, "effective_density_of_conduction_states_at_300_K_per_cm3": 4e+19, "conduction_bottom_at": "near k = (0.21, 0, 0.02)", "distance_to_the_next_conduction_band_eV": 0.0, "hole_mass_mₑ": 1.5, "hole_masses_by_direction_mₑ": {"along a": 0.93, "along b": 1.6, "along c": 3.6}, "hole_density_of_states_mass_mₑ": 2.6, "effective_density_of_valence_states_at_300_K_per_cm3": 1.1e+20, "valence_top_at": "near k = (0.1, 0, 0)", "distance_to_the_next_valence_band_eV": 0.0}, "structure": {"cell": {"a": 9.546, "b": 3.633, "c": 14.813}, "sites": [["Tl", "4c", -0.0225, 0.25, 0.1714], ["Ta", "4c", 0.1627, 0.25, 0.5714], ["Se", "4c", 0.027, 0.25, 0.3996], ["Se", "4c", 0.1825, 0.25, -0.0009], ["Se", "4c", 0.257, 0.25, 0.7197]], "relaxed_in": "r²SCAN+rVV10", "starting_structure": "a calculated one from the Materials Project"}, "ground_state": {"method": "r²SCAN+rVV10", "program": "dft", "energy_above_hull_meV_per_atom": 0, "magnetic_order": "none"}, "notes_on_the_results": {"notes": ["The gap of these bands, 0.36 eV, is well under HSE06's with spin–orbit coupling, 0.63, so a light band's mass is probably too light.", "The remaining notes are on the crystal's structure and ground state.", "The ground state's band edges weren't searched for again with spin–orbit coupling, so its gap with that may be too wide.", "In r²SCAN+rVV10, a gap as narrow as this crystal's is often half the real one, or less."], "on_the_method": {"known_error": "These bands' gap is far from HSE06's, which our tests don't cover, and a light band's mass can then be off by a factor of two or more."}}, "run_times": {"this_property": ["r²SCAN+rVV10 single point with band energies, 7 runs (20 atoms, 60 k-points): from 12 s (bands at 2 k-points) to 64 s (bands at 320 k-points) on 16 vCPUs, summing to 4.4 min.", "BoltzTraP2, band interpolation and Boltzmann transport (20 atoms, 9 bands, 603 irreducible k-points): 6 s on 4 vCPUs (AMD EPYC).", "Together these used 71 vCPU-minutes."]}}